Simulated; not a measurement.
{"formula": "RbLuTe4", "space_group": "P4/nbm", "property": "electric field gradients and quadrupole couplings", "method": {"name": "r²SCAN+rVV10", "program": "dft", "known_error": "In our tests on 74 crystals, 83 quadrupole couplings of various elements lay typically 10% from the measured ones, and within 25% four times in five, though small ones can be far off."}, "notes": ["The gradients are for atoms at rest. Vzz is the tensor's principal value of largest size. A coupling is the size of eQVzz/h, for the isotope's tabulated quadrupole moment Q (Stone, IAEA, INDC(NDS)-0833, 2021).", "Spin–orbit coupling is left out, which can move the gradients at and beside Lu and Te. In our tests it moved some heavy elements' by next to nothing, and Bi's in Bi₂Se₃ by over half."], "caution": "The crystal's structure or ground state is in some doubt; see the notes after the results.", "structure": {"origin_choice": 2, "cell": {"a": 6.777, "c": 8.928}, "sites": [["Rb", "2a", 0.25, 0.25, 0], ["Lu", "2b", 0.25, 0.25, 0.5], ["Te", "8m", 0.1036, 0.8964, 0.3004]], "relaxed_in": "r²SCAN+rVV10", "starting_structure": "a guess, made by putting other elements into another crystal's structure, and relaxing or resizing it with learned potentials"}, "values": {"sites": {"Rb": {"Vzz_1e21_V_per_m2": -1.86, "asymmetry": 0.0, "Vzz_axis": "along c", "isotope": "87Rb", "quadrupole_coupling_size_MHz": 6.01, "highest_NQR_line_MHz": 3.01}, "Lu": {"Vzz_1e21_V_per_m2": 4.77, "asymmetry": 0.0, "isotope": "175Lu", "quadrupole_coupling_size_MHz": 403, "highest_NQR_line_MHz": 86.3}, "Te": {"Vzz_1e21_V_per_m2": 71.1, "asymmetry": 0.24}}}, "ground_state": {"method": "r²SCAN+rVV10", "program": "dft", "energy_above_hull_meV_per_atom": 11, "magnetic_order": "none"}, "notes_on_the_results": {"notes": ["The remaining notes are on the crystal's structure and ground state.", "In r²SCAN+rVV10, a gap as narrow as this crystal's is often half the real one, or less."]}, "run_times": {"this_property": ["r²SCAN+rVV10 single point with electric field gradients (12 atoms, 96 k-points): 41 s on 4 vCPUs (Intel Xeon)."]}}